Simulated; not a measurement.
{"formula": "SmAsO4", "space_group": "I4_1/amd", "property": "Bader charges", "method": {"name": "r²SCAN, with Bader's analysis of the density", "program": "our DFT code", "known_error": "In our tests on ten compounds of lanthanides with 4f in the core, our DFT code's charge on the lanthanide was 0.03 to 0.08 e higher than VASP's, and no other element's differed by more."}, "notes": ["A Bader charge is not an oxidation state: in a salt it's usually smaller, and in an alloy it also counts how the atoms share the space.", "Our own script averages the atoms' charges, and gives any maximum of the density on a bond between two like atoms of a non-metal or metalloid to those atoms.", "The remaining notes are on the crystal's structure and ground state.", "Sm is calculated as trivalent, with its 4f electrons held in the core, so their moment and levels are left out. Its PAW file is pslibrary's, regenerated with an added f projector that was set by agreement with VASP.", "Sm's empty 4f level may really lie below the conduction band, and narrow the gap.", "The gap in r²SCAN is usually too narrow, unless a real 4f level lies inside it."], "values": {"mean_charges_e": {"Sm": 2.32, "As": 2.85, "O": -1.29}, "mean_basin_volumes_Å3": {"Sm": 14.6, "As": 7.7, "O": 15.2}}, "structure": {"origin_choice": 2, "cell": {"a": 7.204, "c": 6.389}, "sites": [["Sm", "4a", 0, 0.75, 0.125], ["As", "4b", 0, 0.25, 0.375], ["O", "16h", 0, 0.0706, 0.2048]], "relaxed_in": "r²SCAN", "starting_structure": "a calculated one from the Materials Project"}, "ground_state": {"method": "r²SCAN", "program": "our DFT code", "energy_above_hull_meV_per_atom": 0, "magnetic_order_without_4f_moments": "none"}, "run_times": {"this_property": ["Our DFT code, r²SCAN single point with Bader charges (12 atoms, 6×6×6 k-mesh): 12 s on 4 vCPUs (AMD EPYC)."]}}